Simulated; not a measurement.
{"formula": "Ru3Ir7", "space_group": "C2/m", "property": "Mössbauer parameters", "of": {"nucleus": "193Ir"}, "method": {"name": "r²SCAN", "program": "dft", "known_error": "These runs use's own PAW data, which differ from the ground state's."}, "notes": ["Spin–orbit coupling is left out, which can move the gradients at and beside Ir. In our tests it moved some heavy elements' by next to nothing, and Bi's in Bi₂Se₃ by over half.", "Where the asymmetry is near 1, the signs and Vzz's axis say little."], "caution": "Some of these results are doubtful; see the notes after them.", "structure": {"cell": {"a": 13.795, "b": 3.822, "c": 5.408, "beta": 101.27}, "sites": [["Ru", "2a", 0, 0, 0], ["Ru", "4i", 0.2019, 0, 0.5986], ["Ir", "2c", 0, 0, 0.5], ["Ir", "4i", 0.2002, 0, 0.1019], ["Ir", "4i", 0.3993, 0, 0.6999], ["Ir", "4i", 0.4007, 0, 0.2004]], "relaxed_in": "r²SCAN", "starting_structure": "a calculated one from the Alexandria database"}, "values": {"sites": {"Ir1": {"isomer_shift_mm_per_s": 0.42, "quadrupole_splitting_mm_per_s": 0.17, "Vzz_1e21_V_per_m2": 1.06, "asymmetry": 0.44, "Vzz_axis": "at 48° to its shortest bond (to Ru)"}, "Ir2": {"isomer_shift_mm_per_s": 0.51, "quadrupole_splitting_mm_per_s": -0.05}, "Ir3": {"isomer_shift_mm_per_s": 0.53, "quadrupole_splitting_mm_per_s": 0.13, "Vzz_1e21_V_per_m2": 0.72, "asymmetry": 0.92, "Vzz_axis": "along b"}, "Ir4": {"isomer_shift_mm_per_s": 0.4, "quadrupole_splitting_mm_per_s": 0.05}}, "mean_isomer_shift_mm_per_s": 0.47}, "ground_state": {"method": "r²SCAN", "program": "dft", "energy_above_hull_meV_per_atom": 5, "magnetic_order": "none"}, "notes_on_the_results": {"notes": ["The parameters are for atoms at rest. Velocities are for the γ ray of 73 keV. The splitting has the sign of eQVzz, for the ground level's tabulated quadrupole moment Q of +751 mb (Stone, IAEA, INDC(NDS)-0833, 2021). A site's number counts its element's sites in the structure's order.", "At Ir1, a coarser mesh of k-points changes the quadrupole splitting by 0.04 mm/s.", "At Ir2, a coarser mesh of k-points changes the quadrupole splitting by 0.04 mm/s.", "So its gradient, in 10²¹ V/m², isn't given as a value: Vzz = −0.28 along b and η = 0.62.", "At Ir3, a coarser mesh of k-points changes the quadrupole splitting by 0.03 mm/s.", "At Ir4, a coarser mesh of k-points changes the quadrupole splitting by 0.02 mm/s.", "So its gradient, in 10²¹ V/m², isn't given as a value: Vzz = +0.31 at 48° to its shortest bond (to Ru) and η = 0.11.", "By Löwdin's projections in the DFT code, Ir1's d orbitals hold 7.83 electrons, and dxy + dx²−y² − (dxz + dyz)/2 − dz² is −0.01, with z along the axis of Vzz; Ir3's d orbitals hold 7.82 electrons, and dxy + dx²−y² − (dxz + dyz)/2 − dz² is −0.01, with z along the axis of Vzz; Ir4's d orbitals hold 7.84 electrons, and dxy + dx²−y² − (dxz + dyz)/2 − dz² is −0.01, with z along the axis of Vzz. These counts move charge from anions to cations, so they compare only between sites with like neighbours, and to about 0.03 electron. A positive imbalance makes Vzz more positive, but uneven p orbitals, which aren't counted, often outweigh it.", "The isomer shift is against Ir metal, from the density at the nucleus by a straight line that is fitted to the measured shifts of 7 sites. So few sites make the known error itself unsure, and five of them are complex ions, which we calculated in salts of our own choice."]}, "run_times": {"this_property": ["r²SCAN single point with electric field gradients (10 atoms, 3,240 k-points): 48 s on 16 vCPUs (Intel Xeon).", "r²SCAN single point with electric field gradients on a coarser k-mesh as a check (10 atoms, 1,500 k-points): 50 s on 16 vCPUs (Intel Xeon).", "r²SCAN single point (10 atoms, 756 k-points): 20 s on 16 vCPUs (AMD EPYC).", "Together these used 31 vCPU-minutes."]}}